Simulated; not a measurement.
{"formula": "K2Ge(IO3)6", "space_group": "R-3", "property": "point defect", "of": {"defect": "interstitial O"}, "method": {"name": "r²SCAN supercell at one k-point, searched from several starting structures in PBEsol, relaxed in VASP, given its energies by single points in our DFT code, corrected for its size, and set against HSE06's band edges", "program": "VASP 6.6.1 for the supercells' structures, with our DFT code for their energies, our DFT code for the band edges and the permittivity, and pydefect 0.10.1 for the correction", "known_error": "This sort of defect wasn't checked systematically, but donors' levels deeper than 0.1 eV were 0.4 eV from measured ones on average, and anion vacancies' 0.6 eV, and localised holes were up to 0.8 eV too deep; formation energies were 0.5 eV off for Schottky and Frenkel pairs, nearly all in halides, and a like calculation of neutral oxygen vacancies was 0.8 eV off. All those tests but the oxygen vacancies' had VASP's energies for the supercells, and not our DFT code's. The cells weren't relaxed again in our DFT code, which would usually change the energies only slightly. A capture's relaxation and emission peak are more sensitive to that."}, "notes": ["Charges from +4 to −2 were calculated, in a supercell of 54 atoms whose images lie 10.0 Å apart. There, at one mean-value k-point, away from Γ, VASP relaxed 24 defect structures with PBEsol, and then, with r²SCAN, the best at each charge that the defect held. A relaxation stops, often at its first step in the second functional, once it is predicted to gain under 4 meV more in the first or 8 meV in the second, and that gain is counted. One that runs out of steps may have up to 50 meV left. The size correction (after Kumagai and Oba) uses a static permittivity of 11.4 to 13.1 by axis.", "The remaining notes are on the crystal's structure and ground state.", "The gap in r²SCAN is typically 20 to 30% too narrow, by our tests."], "caution": "Some of these results are doubtful; see the notes after them.", "structure": {"cell": {"a": 11.167, "c": 11.394}, "sites": [["K", "6c", 0, 0, 0.3244], ["Ge", "3a", 0, 0, 0], ["I", "18f", 0.0208, 0.4104, 0.7742], ["O", "18f", 0.0532, 0.5716, 0.3611], ["O", "18f", 0.0641, 0.5362, 0.1205], ["O", "18f", 0.0794, 0.1556, 0.1013]], "relaxed_in": "r²SCAN", "starting_structure": "a measured one from the Crystallography Open Database"}, "values": {"host_band_gap_eV": 4.53, "stable_charges": [3, 2, 1, 0, -1, -2], "transition_levels": [{"charges": "+3/+2", "above_valence_band_eV": 0.55, "below_conduction_band_eV": 3.97}, {"charges": "+2/+1", "above_valence_band_eV": 1.15, "below_conduction_band_eV": 3.38}, {"charges": "+1/0", "above_valence_band_eV": 1.65, "below_conduction_band_eV": 2.88}, {"charges": "0/-1", "above_valence_band_eV": 2.24, "below_conduction_band_eV": 2.29}, {"charges": "-1/-2", "above_valence_band_eV": 2.4, "below_conduction_band_eV": 2.13, "kind": "hole localised at the defect"}], "formation_energy_with_fermi_level_at_valence_band_top_eV": {"+3": -1.39, "+2": -0.84, "+1": 0.31, "0": 1.95, "-1": 4.19, "-2": 6.6}, "formation_energy_with_fermi_level_in_mid_gap_eV": 1.93, "growth_for_these_energies": {"chemical_potentials_from_elements_at_0_K_eV": {"O": 0.0}, "in_equilibrium_with": ["solid GeO₂ from the Materials Project", "solid KIO₃ from the Materials Project"]}, "unpaired_electrons": {"+3": 1, "+2": null, "+1": 1, "0": 0, "-1": 1, "-2": 0}, "capture_of_a_carrier": {"charge_before": -1, "captures": "electron", "zero_phonon_line_eV": 2.13, "relaxation_energy_eV": 1.69, "mean_phonon_energy_meV": 53, "huang_rhys_factor": null, "classical_barrier_to_nonradiative_capture_eV": 0.03, "emission_peak_if_radiative_eV": null, "emission_width_at_300_K_eV": null}}, "ground_state": {"method": "r²SCAN", "program": "our DFT code", "energy_above_hull_meV_per_atom": 0, "magnetic_order": "none"}, "notes_on_the_results": {"notes": ["Aligned by the mean electrostatic potential, HSE06's valence-band top lies 0.61 eV below r²SCAN's, and its conduction-band bottom 0.28 eV above r²SCAN's, whose gap is 3.64 eV with the supercell's settings. These values leave out spin–orbit coupling, which narrows the ground state's gap by 0.05 eV. Unless it is said below, a deep level stays put while those edges move, so its depth changes by that edge's shift.", "The formation energies and levels are from single points in our DFT code with r²SCAN, at the same k-point, on the structures that VASP relaxed: the perfect cell's and the defect's at charges of +4, +3, +2, +1, 0, −1 and −2, and also as the trapped hole distorts it. The elements' energies are our DFT code's too, as the chemical potentials are. The structures, the spins, the orbitals that decide which states count and the relaxation that follows a capture are VASP's. So are r²SCAN's own gap and band edges above, and the energy by which the perfect crystal traps a carrier, which therefore compares only roughly with the energies here.", "At the level (−1/−2) the hole is localised on a pair of O that were 2.52 Å apart. Its energy is taken from the orbital that it empties, in the distorted cell with that orbital filled, since r²SCAN would spread it out, and moves with the valence-band top from r²SCAN to HSE06.", "At a charge of −2, it has 1 I at 1.84 Å, and 2 O atoms have moved 0.7 to 0.8 Å away from it. At a charge of 0, it has 1 O at 1.48 Å. At a charge of +1, with one unpaired electron and 77% of the atoms' spin on two O, it has 1 O at 1.32 Å. At a charge of +2, with two unpaired electrons and 86% of the atoms' spin on two O, it has 1 O at 1.23 Å. At a charge of +3, with one unpaired electron and 89% of the atoms' spin on three O, it has 2 O at 1.36 Å. At a charge of −1 the defect has the localised hole. It is shared by two O, which close from 2.52 to 2.16 Å and hold 48% and 41% of its orbital. Another bond of 2.10 Å, between one I and one O, shortens by 0.15 Å.", "By these energies the crystal can't form from I₂ and O₂ at 1000 K and 1 bar (−1.06 eV for I and −1.10 eV for O), so the growth that needs the least of those gases is taken, whether or not it is the best.", "At a charge of −1 the defect can capture an electron from the conduction-band bottom, which frees 2.13 eV. The atoms then move, by 8.7 amu^½ Å in mass-weighted distance, and give 1.69 eV to phonons, so the emission peaks at 0.43 eV. Of that relaxation, 0.52 eV is the correction for the cell's size, mostly for the ions' polarisation beyond it. The motion and its forces are only those within the cell. By the forces that set off that motion, the phonons' mean energy is 53 meV, and so the Huang–Rhys factor is 32. That makes the band 0.71 eV wide at half its height in the cold, and 0.80 eV at 300 K. The two states' parabolas cross 0.03 eV up, which is the classical barrier to capture without light. Any error in HSE06's gap passes into these energies. Stiff modes rule the phonons' mean energy, and far softer ones the atoms' motion, so that Huang–Rhys factor can't be trusted. By these energies so much of what the capture frees goes to phonons that it would hardly give light, so its peak and width are only for information. The electron is taken from its band's edge, though by this method it first traps itself in this crystal, by 0.90 eV, which would lower the zero-phonon line by as much. In our tests in GaN, this method's emission peaks were 0.15 to 0.9 eV too low.", "The spin isn't settled, since with no unpaired electrons the charge of +2 lies only about 0.14 eV higher than with two.", "By this method a hole also traps itself in the perfect crystal, by 0.50 eV, so no more than the rest of its depth binds it to the defect.", "With the Fermi level less than 0.46 eV above the valence-band top, or less than 1.23 eV below the conduction-band bottom, its energy is below zero, so it would form until it had pushed the Fermi level back.", "The size correction reaches 1.5 eV, so the energy at a charge of +3 is less sure. The level (+3/+2) lies inside r²SCAN's own valence band, and would leave the gap if it moved with that edge to HSE06's. By this method, the last hole at a charge of +3 is bound hardly more deeply, if at all, than one that traps itself in the perfect crystal, which gains 0.50 eV with its self-interaction avoided. So it may belong or pass to the host, and that charge may not be stable. The charge −1 is stable by only 0.08 eV, which is within this method's error, so it may not be stable at all. Each charge's spin was chosen at a k-point that splits degenerate levels, and in PBEsol unless another came close there, so a higher one may be the true one. Only its likeliest places were calculated, so a lower one may have been missed. Only the nearest neighbours are listed, so longer bonds may be left out. HSE06 often makes so wide a gap too narrow, by a few tenths of an eV or, in the widest, by over 2 eV, so levels may lie further from one edge or both than is given, and one just inside the true gap may be missed. The edges' error also passes into the formation energies of charged states, and of those with a shallow or localised carrier."]}, "run_times": {"this_property": ["Our DFT code, HSE06 single point with band energies (27 atoms, 3×3×3 k-mesh, bands at 2 k-points): 2.0 min on 16 vCPUs (Intel Xeon).", "Our DFT code, r²SCAN single point with band energies (27 atoms, 54 k-points, bands at 4 k-points): 11 s on 16 vCPUs (Intel Xeon).", "Our DFT code, r²SCAN DFPT Γ-point phonons, permittivity and Born charges with their ground state (27 atoms, 3×3×3 k-mesh, further k-points of its own for the field's response): 81 s on 16 vCPUs (Intel Xeon).", "pydefect, finite-size charge corrections, 36 runs: 1 to 5 s each on 4 vCPUs, summing to 76 s.", "Our DFT code, r²SCAN single point, 9 runs (1 k-point): from 16 s (55 atoms) to 1.8 min (55 atoms, spin-polarised, charged cell) on 4 vCPUs (Intel Xeon), summing to 6.5 min.", "Our DFT code, r²SCAN single point with band energies (27 atoms, 54 k-points, bands at 12 k-points): 36 s on 4 vCPUs (Intel Xeon).", "Its runs, timed or not, include those on the perfect crystal, and any on an element, but not those behind its hull of competing phases."]}}